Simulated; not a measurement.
{"fragment": "SiH2(CH3)2", "formula": "SiC2H8", "face": "Mo(110)", "about": "Part of a network of reactions for the thermal atomic layer deposition of Mo on itself. The slab was cut from the crystal at rev-vdW-DF2's lattice (a = 3.149 Å), and is 6.7 Å thick, with its lowest 50% of atoms held. In rev-vdW-DF2's tests of this slab with Cl, CO and an adatom, a finer k-mesh than the energies' moved an energy of adsorption by up to 0.03 eV (1.5%), a wider cell (where the site was the same) by 0.02 eV (0.8%), and more held layers by 0.02 eV (0.9%), where the percentages are of those energies' mean size. ", "method": "Plane-wave PAW DFT. rev-vdW-DF2 made the structures and vibrations, from starts that learned potentials proposed, and r²SCAN+rVV10, optB88-vdW and RPBE are single points on those structures. optB88-vdW is close kin to rev-vdW-DF2, so their agreement shows little, and RPBE has no dispersion, so it binds large fragments too weakly. A star marks what is adsorbed. Each fragment is alone in its cell on a clean face, where a film that grows is crowded and rough. Energies are electronic, with no zero-point energy unless they say so. The slab is Mo64, with its lowest 32 atoms held, in a cell of 1.12 nm² by 25 Å, with a dipole correction. Its k-mesh is 2×2 shifted for structures and 3×3 for energies, which are extrapolated from a Gaussian smearing of 0.2 eV. Each energy had a search for lower electronic states. rev-vdW-DF2's also tested for a magnet, and the other methods have spin only where it found one. Free molecules and solids were relaxed in rev-vdW-DF2 too, in cells and meshes of their own, and each method has one cutoff for them and the slab. Atoms count as bonded within 1.22 times the sum of their covalent radii plus 0.1 Å, and hollows of different stacking aren't told apart. Wavenumbers are with the slab held still, so by the reduced mass the stretch of a bond to one of its atoms is too low, by up to about half where that atom is much the lighter.", "search": "The learned potential PET-MAD relaxed 112 starts, which were made by bringing the free molecule down onto the face, and as that could put its centre on the slab, 48 more that were docked. It then tried 64 changes to the lowest. Another learned potential relaxed 144 more starts. DFT relaxed 5 of the proposed structures.", "known_errors": ["Against 9 binding energies of H, O and small molecules on Ru, Rh and Ir, derived from measurements, the mean absolute error was 0.33 eV (29% of the mean size) in rev-vdW-DF2, 0.49 (43%) in r²SCAN+rVV10, 0.33 (29%) in optB88-vdW and 0.29 (25%) in RPBE. In rev-vdW-DF2, all of them were too strong. RPBE's error is mostly that of NH₃ and two alkanes, which it binds too weakly or not at all. In rev-vdW-DF2, 7 differences between them of over 0.2 eV (0.61 on average) were 25% off, and 100% had the right sign. So rev-vdW-DF2 missed our pass mark (0.2 eV and 25%, with differences under 50% off and 85% right in sign). Trends between faces are barely tested. No measured case had a halogen, a precursor or a large ligand, or was on Mo or a compound.", "A random 75 early fragments were searched again, about three times as hard and from another seed. In rev-vdW-DF2 that found a state over 0.1 eV lower (3% of a mean formation energy) in 6 of them, by at most 0.8 eV. The larger ones among them had had about 50 to 65 starts on PET-MAD, where later ones have 112."], "first_starts_that_became_something_else_on_PET-MAD": {"SiH(CH3)2* + H*": 69, "Si(CH3)2* + 2 H*": 2}, "adsorption_energy_eV": {"reaction": "SiH2(CH3)2(g) → SiH2(CH3)2*", "rev-vdW-DF2": -2.12, "r²SCAN+rVV10": -2.41, "optB88-vdW": -1.98, "RPBE": -1.16, "range": "1.25 eV, 65% of their mean size (0.43 eV without RPBE)", "signs": "agree"}, "formation_energy_eV": {"reaction": "2 CH4(g) + SiH4(g) → SiH2(CH3)2* + 2 H2(g)", "rev-vdW-DF2": -1.65, "r²SCAN+rVV10": -1.91, "optB88-vdW": -1.52, "RPBE": -0.51, "range": "1.40 eV, 100% of their mean size (0.39 eV without RPBE)", "signs": "agree"}, "desorption": {"about": "Whole, by detailed balance with an ideal gas, assuming that every collision sticks with no barrier, on 15 sites a nm². It may react sooner. The adsorbate's atoms vibrate harmonically on a rigid slab, with imaginary modes and those under 50 cm⁻¹ raised to that, which understates the entropy of what is loosely bound.", "°C": [200, 300, 400], "rev-vdW-DF2_zero_point_change_on_adsorbing_eV": -0.06, "free_energy_of_adsorption_at_10_Pa_eV": {"rev-vdW-DF2": [-0.92, -0.66, -0.41], "r²SCAN+rVV10": [-1.21, -0.96, -0.7], "optB88-vdW": [-0.78, -0.53, -0.27], "RPBE": [0.04, 0.29, 0.55]}, "log10_rate_constant_per_s": {"rev-vdW-DF2": [-5.8, -1.9, 0.9], "r²SCAN+rVV10": [-8.9, -4.4, -1.3], "optB88-vdW": [-4.3, -0.7, 1.9], "RPBE": [4.4, 6.6, 8.0], "range": [13.3, 11.0, 9.3], "range_without_RPBE": [4.6, 3.7, 3.2]}}, "in_rev-vdW-DF2": {"bonded": "Si to 3 Mo; H to 1 Mo (×2)", "bonds_to_the_slab_Å": {"Si5–Mo(s)": [2.59, 2.59, 2.85], "H6–Mo(s)": [1.81], "H7–Mo(s)": [1.81]}, "own_bonds_Å": {"C1–Si5": 1.92, "Si5–H6": 1.75, "Si5–H7": 1.75, "Si5–C8": 1.89}, "bader_charge_e": -0.54, "bader_charges_e": {"C1": -0.71, "Si5": 1.82, "C8": -0.69}, "work_function_eV": {"clean": 4.84, "with_it": 4.37}, "d_band_centre_of_the_bonded_atoms_when_clean_eV": -0.21, "largest_move_of_a_slab_atom_Å": 0.09, "wavenumbers_cm-1": "59 83 120 133 167 203 224 242 283 417 445 600 664 712 718 758 810 927 1019 1224 1272 1308 1391 1398 1403 1565 1584 2620 2930 2944 3012 3015 3018", "structure_Å": "C1 0.00 0.00 2.79; H2 0.62 0.67 3.41; H3 -0.42 -0.81 3.40; H4 0.75 -0.52 2.13; Si5 -1.46 1.03 2.08; H6 -0.52 2.49 1.85; H7 -2.53 -0.34 1.85; C8 -2.37 1.67 3.61; H9 -1.71 2.32 4.21; H10 -2.71 0.83 4.23; H11 -3.25 2.26 3.31; Mo(s) -2.63 -0.08 0.06; Mo(s) 0.17 -0.12 0.06; Mo(s) -0.80 2.51 0.06"}, "doubts": ["Some of these results are doubtful; see the notes after them."], "notes_on_the_results": {"doubts": ["In DFT 2 of its 5 starts didn't stay whole, and the lowest of those became SiH(CH3)2* + H*, so this minimum may be a high and short-lived one, whose energy is no guide to how strongly the face binds it."]}, "run_times": ["a search for a fragment's poses with the learned potential PET-MAD (75 atoms): 622 s on 16 vCPUs (AMD EPYC).", "relaxations with a learned potential, and not DFT (75 atoms): 29 s on one shared H100.", "rev-vdW-DF2 relaxation of a slab, 6 runs (64 to 75 atoms): 29 to 473 s each on 16 vCPUs (AMD EPYC, Intel Xeon).", "rev-vdW-DF2 single point on a slab, with a search for lower electronic states, 3 runs (64 to 75 atoms): 20 to 422 s each on 16 vCPUs (AMD EPYC, Intel Xeon).", "r²SCAN+rVV10 single point on a slab, with a search for lower electronic states, 2 runs (64 to 75 atoms): 139 to 166 s each on 16 vCPUs (AMD EPYC).", "optB88-vdW single point on a slab, with a search for lower electronic states, 2 runs (64 to 75 atoms): 41 to 48 s each on 16 vCPUs (AMD EPYC).", "RPBE single point on a slab, with a search for lower electronic states, 2 runs (64 to 75 atoms): 45 to 74 s each on 16 vCPUs (AMD EPYC).", "rev-vdW-DF2 force constants of an adsorbate by finite differences in the DFT code, 2 runs (75 atoms): 663 to 726 s each on 16 vCPUs (AMD EPYC, Intel Xeon)."]}